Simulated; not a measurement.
{"formula": "MnTiNbSe4", "space_group": "P1", "property": "Bader charges", "method": {"name": "r²SCAN, with Bader's analysis of the density", "program": "our DFT code", "known_error": "In our tests on over 100 crystals, our DFT code's and VASP's mean charges of an element differed by 0.01 e in the median, and by about 0.3 e at most, in perchlorates, where our DFT code's match a calculation with all the electrons."}, "notes": ["Sites are numbered by element in the order of the structure's list, and are given only where an element's atoms differ by 0.05 e or more.", "A Bader charge is not an oxidation state: in a salt it's usually smaller, and in an alloy it also counts how the atoms share the space.", "Our own script averages the atoms' charges, and gives any maximum of the density on a bond between two like atoms of a non-metal or metalloid to those atoms.", "Electrons between the atoms, as in an electride, count as an atom's unless the density has a maximum there.", "The remaining notes are on the crystal's structure and ground state.", "r²SCAN can give a metal moments that are too large, or that the real one lacks, and can choose the wrong order."], "caution": "The crystal's structure or ground state is in some doubt; see the notes after the results.", "values": {"mean_charges_e": {"Mn": 1.15, "Ti": 1.54, "Nb": 1.41, "Se": -1.03}, "charges_of_unlike_sites_e": {"Ti1": 1.5, "Ti2": 1.58, "Se1": -1.08, "Se2": -1.08, "Se3": -1.0, "Se4": -1.01, "Se5": -1.0, "Se6": -0.97, "Se7": -1.02, "Se8": -1.05}, "mean_basin_volumes_Å3": {"Mn": 12.0, "Ti": 10.4, "Nb": 14.5, "Se": 26.8}}, "structure": {"cell": {"a": 6.391, "b": 7.193, "c": 7.2, "alpha": 75.49, "beta": 89.97, "gamma": 65.06}, "sites": [["Mn", "1a", 0, 0, 0], ["Mn", "1a", 0.0229, 0.9942, 0.507], ["Ti", "1a", 0.7031, 0.504, 0.3731], ["Ti", "1a", 0.716, 0.5073, 0.8805], ["Nb", "1a", 0.3056, 0.4919, 0.6028], ["Nb", "1a", 0.3095, 0.4931, 0.1591], ["Se", "1a", 0.0273, 0.2782, 0.6807], ["Se", "1a", 0.0323, 0.2759, 0.1869], ["Se", "1a", 0.4643, 0.7747, 0.0585], ["Se", "1a", 0.4719, 0.7671, 0.5623], ["Se", "1a", 0.5458, 0.2413, 0.9435], ["Se", "1a", 0.5707, 0.2033, 0.4515], ["Se", "1a", 0.9661, 0.7365, 0.3187], ["Se", "1a", 0.9964, 0.7137, 0.8261]], "relaxed_in": "r²SCAN", "starting_structure": "a calculated one from the Open Quantum Materials Database"}, "ground_state": {"method": "r²SCAN", "program": "our DFT code", "energy_above_hull_meV_per_atom": 53, "magnetic_order": "antiferromagnetic"}, "repeats": [{"of": "Bader's analysis", "report": ["VASP has no result, since this run didn't finish."]}], "notes_on_the_results": {"notes": ["The remaining notes are on the crystal's structure and ground state.", "The crystal's relaxation began in space group Cm with 7 atoms in the primitive cell, and didn't keep that symmetry.", "The ground state's bands, in r²SCAN, touch or overlap only slightly, and that functional can close a real gap."]}, "run_times": {"this_property": ["Our DFT code, r²SCAN single point with Bader charges (28 atoms, 192 k-points, spin-polarised): 11 min on 16 vCPUs (AMD EPYC)."]}}